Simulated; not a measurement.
{"material": "amorphous Hf₅₆Al₂₀Zr₁₇Nb₇ oxide", "nominal_atomic_percent": {"Al": 6.81, "Hf": 19.08, "Nb": 2.39, "O": 65.93, "Zr": 5.79}, "how_its_cells_were_made": "The learned potential PET-MAD-S 1.6 cooled 6 melts of about 99 atoms (starting temperature 4200 to 4500 K) at 92 to 99 K/ps, with its pressure corrected to DFT's, to 45% of their starting temperature, and then to 300 K in a few ps. VASP, in r²SCAN+rVV10 without spin, then relaxed each glass's atoms and volume at 0 K. Springs kept the hot anions from pairing. So fast a quench leaves more disorder than a real glass has, and the composition may really crystallise or unmix.", "cell": "Number 6 of 6. One cell's values scatter about the glass's.", "atoms_in_the_cell": {"Al": 6, "Hf": 19, "Nb": 2, "O": 64, "Zr": 6}, "structure": {"method": "A learned potential's quench, last relaxed in r²SCAN+rVV10 by our DFT code.", "cubic_cell_side_angstrom": 10.615, "positions_angstrom": {"Al": [[4.41, 4.89, 3.97], [3.04, 9.02, 4.65], [1.24, 4.06, 8.55], [5.26, 1.89, 1.38], [5.58, 5.26, 1.0], [7.95, 1.43, 10.4]], "Hf": [[2.64, 4.92, 1.27], [4.25, 1.83, 4.05], [5.34, 9.67, 10.32], [0.68, 7.33, 6.79], [8.28, 6.17, 6.4], [2.15, 1.96, 0.03], [7.72, 3.26, 7.48], [8.89, 8.9, 3.85], [8.29, 4.24, 0.47], [8.83, 9.17, 8.51], [2.92, 10.01, 1.98], [2.68, 9.75, 8.84], [10.44, 2.53, 2.53], [3.14, 6.61, 8.99], [10.34, 10.27, 0.62], [4.23, 1.5, 7.28], [4.72, 3.84, 9.37], [1.97, 4.02, 5.38], [0.34, 7.14, 0.93]], "Nb": [[8.53, 0.79, 5.52], [5.09, 6.2, 6.42]], "O": [[6.6, 5.02, 6.87], [1.41, 3.33, 1.38], [3.34, 0.01, 0.01], [3.63, 2.04, 9.18], [9.44, 4.27, 2.29], [6.04, 1.77, 2.93], [3.94, 8.32, 9.81], [9.38, 7.4, 7.67], [6.19, 6.93, 1.18], [3.11, 3.67, 3.55], [3.13, 8.24, 3.03], [1.19, 5.89, 2.38], [4.21, 5.69, 10.49], [5.5, 3.61, 4.44], [1.13, 0.28, 9.67], [0.47, 3.56, 4.13], [7.15, 8.85, 10.02], [0.79, 5.74, 5.44], [9.63, 7.33, 2.54], [5.74, 2.72, 7.97], [4.94, 9.43, 1.66], [3.66, 1.41, 1.96], [3.51, 5.44, 5.44], [4.31, 5.7, 2.38], [6.51, 4.68, 10.12], [5.6, 6.24, 4.47], [2.98, 0.06, 3.96], [7.33, 2.35, 5.66], [9.93, 10.42, 4.74], [1.81, 8.44, 5.67], [8.9, 1.92, 3.85], [9.78, 8.45, 10.36], [6.73, 7.54, 6.56], [4.62, 3.47, 0.85], [2.53, 4.02, 9.83], [4.21, 5.15, 7.92], [9.03, 0.26, 9.76], [8.95, 9.73, 1.94], [2.37, 0.47, 7.34], [6.23, 1.03, 0.14], [4.8, 10.23, 8.21], [1.23, 8.95, 1.22], [7.41, 9.96, 4.89], [9.07, 4.69, 7.46], [0.51, 2.65, 9.43], [9.04, 6.1, 0.34], [8.41, 4.99, 4.66], [10.38, 9.92, 7.57], [4.77, 8.68, 4.88], [8.89, 2.15, 1.11], [7.58, 10.24, 7.32], [9.51, 7.37, 5.1], [0.96, 0.89, 1.68], [4.26, 7.6, 7.33], [5.1, 0.63, 5.68], [1.48, 5.69, 7.94], [1.22, 3.1, 7.05], [1.79, 6.3, 10.58], [7.19, 8.18, 3.02], [6.89, 4.36, 1.95], [8.12, 2.87, 9.44], [3.39, 2.55, 5.81], [1.7, 8.1, 8.45], [9.27, 1.77, 7.06]], "Zr": [[10.19, 5.64, 3.78], [5.19, 7.68, 2.97], [7.37, 3.36, 3.74], [5.86, 9.45, 6.44], [0.46, 1.22, 7.87], [7.97, 7.83, 1.07]]}}, "density": {"method": "The volume that VASP's r²SCAN+rVV10 gave after the learned potential's quench.", "known_error": "It was 4% from the measured density (root mean square) in 45 oxide glasses and dense films.", "g_per_cm3": 7.37}, "thermal_conductivity": {"method": "Calculated by the harmonic theory of Allen and Feldman, in r²SCAN+rVV10 without spin, by our plane-wave PAW DFT code. That relaxed the cell's atoms again at its volume, to 0.003 eV/Å, and found its force constants by perturbation theory, at 500 eV and Γ. They were interpolated to 4×4×4 wavevectors, with the long-ranged forces of the Born charges. A mode's diffusivity sums its couplings to the others by the heat flux, and we gave that sum's delta function a Gaussian's standard deviation of 1.2 meV, which is four spacings of the lower half of the modes. The modes have Bose–Einstein statistics, and the structure is frozen at every temperature. Anharmonicity, the long free paths of sound waves, any electrons' heat and a film's interfaces are left out.", "known_error": "It usually reads low, and it failed its check on films. For about 55 bulk oxide glasses at room temperature, it gave a median 0.8 of the measured value, and 0.65 to 1.1 for eight in ten. About a quarter of those were measured as diffusivities, which we multiplied by our own heat capacities. For 19 oxide and nitride films the median was 0.8 too, but that range was 0.5 to 1.6, and it predicted the changes between one laboratory's films no better than assuming none. In–Zn and In–Ga–Zn oxides read 0.45 to 0.75, and no oxide of Hf or Zr could be checked. Other temperatures are nearly unchecked, and the cold values can be much lower still, as Si₃N₄'s was at 100 K.", "at_300_k_w_per_m_k": 0.812, "along_x_y_and_z_at_300_k_w_per_m_k": [0.814, 0.837, 0.785], "by_temperature_w_per_m_k": {"100 K": 0.378, "150 K": 0.536, "200 K": 0.658, "250 K": 0.747, "300 K": 0.812, "400 K": 0.894, "500 K": 0.94, "600 K": 0.968}}, "dielectric_response": {"method": "Perturbation theory in r²SCAN+rVV10 by our DFT code, on a shifted 2×2×2 mesh, with the ions' part from the harmonic modes at Γ. One soft mode can dominate that part in a cell.", "known_error": "These weren't themselves checked against measurements. In 356 oxide cells both constants were a median 2% above those of a method in VASP, whose static constant erred by about 25% against measured oxides. That one was 1.6 to 1.8 times too high for five of nine films with much La or Zr, and only 0.4 to 0.6 of the four highest measured constants, those of Nb₂O₅, SrTa₂O₆, LaLuO₃ and a bismuth borate.", "electronic_dielectric_constant": 4.18, "static_dielectric_constant": 15.8, "mean_born_charges_e": {"Al": 2.86, "Hf": 4.94, "Nb": 5.61, "O": -2.39, "Zr": 5.08}}, "run_times": ["r²SCAN+rVV10 relaxation, perturbation theory with a field and Allen–Feldman sums in our DFT code (97 atoms): 683 s on 16 vCPUs (AMD EPYC)."]}